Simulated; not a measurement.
{"formula": "SrMg3SiN4", "space_group": "I4_1/a", "property": "relaxed structure and ground state", "method": {"name": "PBE0", "program": "dft", "in_general": "The crystal is relaxed with density functional theory in a plane-wave PAW code, using PBE0, a hybrid functional with a quarter of exact exchange, with spin. DFT starts from a learned potential's guess (PET-MAD or PET-OMat) where that lies near the starting structure, and from the starting structure too where the guess goes far. A few collinear magnetic orders are tried wherever a moment survives, and the relaxation keeps the starting symmetry unless such an order lowers it. All this is at 0 K, for perfectly ordered crystals, without zero-point energy, spin–orbit coupling, a Hubbard U or long-range dispersion forces. Here r²SCAN relaxes each crystal first and searches its magnetic orders. PBE0 then relaxes it again on a coarser k-mesh, and its energy is corrected to the usual mesh by the change that r²SCAN shows between the two. In HSE06, where we tested it, that leaves an error of about 2 meV per atom in an insulator, and up to 20 in a metal. Where both functionals give a crystal no moments and a gap of over 0.15 eV, and r²SCAN shows that the coarser mesh displaces its structure, that is corrected in the same way.", "caveats": ["Here k is in the reciprocal axes of the conventional cell. PBE0 is meant for wide gaps. In our tests, those that it put under 5 eV were 0.5 eV too wide on average, though ZnO's and AgCl's were a little too narrow."]}, "structure": {"origin_choice": 2, "cell": {"a": 11.504, "c": 13.517}, "sites": [["Sr", "16f", 0.2393, 0.0114, 0.3249], ["Mg", "16f", 0.0033, 0.3901, 0.8205], ["Mg", "16f", 0.0214, 0.4104, 0.5602], ["Mg", "16f", 0.0264, 0.4044, 0.0621], ["Si", "16f", 0.0358, 0.4272, 0.3064], ["N", "16f", 0.0439, 0.096, 0.4169], ["N", "16f", 0.0532, 0.0767, 0.2002], ["N", "16f", 0.0804, 0.075, 0.6855], ["N", "16f", 0.0938, 0.086, 0.9486]], "relaxed_in": "PBE0", "starting_structure": "a measured one from the Crystallography Open Database", "before_relaxation": {"space_group": "I4_1/a", "origin_choice": 2, "cell": {"a": 11.495, "c": 13.512}, "sites": [["Sr", "16f", 0.2409, 0.0068, 0.3196], ["Mg", "16f", 0.0063, 0.3931, 0.8193], ["Mg", "16f", 0.0213, 0.4104, 0.5607], ["Mg", "16f", 0.0249, 0.4056, 0.0623], ["Si", "16f", 0.0331, 0.4247, 0.3075], ["N", "16f", 0.0473, 0.0947, 0.4196], ["N", "16f", 0.0554, 0.0783, 0.1985], ["N", "16f", 0.0786, 0.0765, 0.6862], ["N", "16f", 0.0904, 0.0852, 0.9469]]}}, "values": {"volume_Å3_per_atom": 12.42, "density_g_per_cm3": 3.63, "formation_energy_eV_per_atom": -1.05, "band_gap_eV": 4.51, "least_direct_gap_eV": 4.86, "magnetic_order": "none"}, "measured": ["Measured at an unlisted temperature: a = 11.495 Å and c = 13.512 Å (Schmiechen et al., Chemistry of Materials, 2014; COD 4001936). The relaxed volume is 0.2% larger. In the measured cell, the relaxed fractional coordinates put every atom within 0.10 Å of its measured place."], "notes_on_the_results": {"notes": ["Relaxed SrMg₃SiN₄: space group I4_1/a, 72 atoms in the primitive cell, 12.42 Å³ per atom, 3.63 g/cm³", "Neighbours: Sr has 8 N (7 at 2.63 to 2.97 and 1 at 3.43 Å), 7 Mg at 3.17 to 3.38 Å, 3 Si (1 at 3.20, 1 at 3.22 and 1 at 3.25 Å) and 2 Sr at 3.39 Å [3 more N at 3.70 to 3.81 Å]. Mg1 has 5 N (4 at 2.06 to 2.24 and 1 at 2.79 Å) and 1 Si at 2.75 Å. Mg2 has 4 N at 1.99 to 2.17 Å [MgN₄, with angles of 83 to 124°]. Mg3 has 4 N at 2.06 to 2.23 Å [MgN₄, with angles of 96 to 121°]. Si has 4 N (2 at 1.76, 1 at 1.77 and 1 at 1.78 Å) [SiN₄ tetrahedron, angles 104 to 116°]. N1 has 1 Si at 1.77 Å, 4 Mg (3 at 2.06 to 2.17 and 1 at 2.79 Å) and 2 Sr at 2.75 and 3.43 Å. N2, N3 and N4 have 1 Si at 1.76 to 1.78 Å, 3 Mg at 1.99 to 2.24 Å and 2 Sr at 2.63 to 2.97 Å. The shortest Mg–Mg distance is 2.67 Å and Mg–Si 2.68 Å.", "Formation energy: −1.050 eV per atom, from fcc Sr (space group Fm-3m), hcp Mg (space group P6_3/mmc), Si (space group Fd-3m) and N₂ molecules.", "Magnetism: no moments.", "r²SCAN had relaxed the crystal to 12.48 Å³ per atom.", "Band gap (PBE0): 4.51 eV, indirect, from a point near k = (0, 0, 0.83) to Γ. The least direct gap is 4.86 eV, at Γ. On this structure r²SCAN's gap is 3.20 eV, and its least direct gap is 3.53 eV. Here k is in the reciprocal axes of the conventional cell. PBE0 is meant for wide gaps. In our tests, those that it put under 5 eV were 0.5 eV too wide on average, though ZnO's and AgCl's were a little too narrow."]}, "run_times": {"this_calculation": ["The learned potential PET-MAD, first guess at the structure, which DFT may not use (72 atoms): 14 s on 4 vCPUs (AMD EPYC).", "r²SCAN single point, 2 runs (72 atoms): 44 s (4 k-points) and 64 s (16 k-points, spin-polarised) on 4 vCPUs (Intel Xeon).", "r²SCAN single point, 2 runs (72 atoms, 4×4×4 k-mesh): 27 to 36 s each on 16 vCPUs.", "r²SCAN relaxation (72 atoms, 16 k-points, 5 steps): 4 s on one H100 GPU.", "PBE0 relaxation (72 atoms, 4 k-points, 4 steps): 2.6 min on 16 vCPUs (Intel Xeon).", "r²SCAN single point with band energies, 3 runs (72 atoms, 16 k-points): from 14 s (bands at 6 k-points) to 26 s (bands at 14 k-points) on 16 vCPUs (AMD EPYC), summing to 65 s.", "PBE0 single point with band energies (72 atoms, 2×2×2 k-mesh, bands at 2 k-points): 3.9 min on 32 vCPUs (Intel Xeon).", "Together these used 3.5 vCPU-hours and 4 s of an H100."]}}